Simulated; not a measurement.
{"material": "Sr(111) on MgO(001) (rock salt structure)", "family": "metal films on ceramics with which they would react", "design": {"metal": "Sr(111)", "substrate": "MgO(001)"}, "interface": "Sr(111) on MgO(001) (rock salt structure)", "metal_structure": "fcc", "model": "A clean film on a clean face, at 0 K. It is strained to a common cell with at least six of its atoms to a layer, and never to a smaller one or a multiple of that, even where the two lattices match, so it usually meets the face at many different sites. The work of adhesion is the work to part them, or twice the metal's surface energy if that is less. The contact angle follows from it by the Young–Dupré equation.", "method": "r²SCAN+rVV10 with PAW at 450 eV, in the DFT code. The learned potential PET-MAD searched for the face's reconstruction and the film's placing, and DFT relaxed the lowest that it found, with the ceramic's lower half held and the film's outer layers rigid. There is no dipole correction. Each material's crystal and surface energy, and an insulator's band edges, were calculated once beforehand, and aren't among this design's timed runs.", "check_against_measurements": {"summary": "This method failed its check. On 45 pairs that would react, changes in the work of adhesion were 1.3 J/m² from those of liquid drops, mostly read at second hand, where 0.45 was allowed and predicting none gives 0.94. Under half of the large changes had the right sign. The drops' works were divided by 0.78, for temperature. A real drop lies on the products of its reaction, while this film lies on the unreacted crystal. The angle was not scored, and the height and any barrier are unchecked.", "properties": {}}, "work_of_adhesion_J_per_m2": 0.31, "work_to_part_J_per_m2": 0.31, "work_to_part_before_sides_relax_J_per_m2": 0.34, "work_to_part_by_PET_MAD_J_per_m2": 0.08, "given_back_as_sides_relax_J_per_m2": {"film": 0.01, "ceramic": 0.02}, "contact_angle_degrees": 106, "metal_surface_energy_J_per_m2": 0.43, "ceramic_surface_energy_mean_of_both_faces_J_per_m2": 1.26, "first_layer_above_highest_ceramic_atom_angstrom": 3.44, "first_layer_to_nearest_ceramic_atom": {"Sr–O": {"least_angstrom": 3.22, "mean_angstrom": 3.7, "film_atoms": 7, "film_atoms_near_the_least": 3, "near_means_within_angstrom": 0.35}, "Sr–Mg": {"least_angstrom": 3.8, "mean_angstrom": 3.84, "film_atoms": 7, "film_atoms_near_the_least": 7, "near_means_within_angstrom": 0.35}}, "in_the_top_angstrom_of_a_cell_of_the_bare_face": "1 O and 1 Mg", "area_angstrom2": 114.4, "film_principal_strains": [0.0487, -0.0219], "angle_as_laid_between_film_shortest_in_plane_bond_and_face_shortest_repeat_degrees": 16.7, "k_mesh": [6, 1, 1], "electron_barrier_with_HSE06_edges_eV": 2.46, "ceramic_HSE06_gap_on_its_mesh_eV": 6.61, "barrier_range_over_the_middle_atoms_eV": 0.28, "barrier_definition": "The bulk's HSE06 conduction edge, lined up on the electrostatic potential at the slab's middle atoms, less the slab's r²SCAN+rVV10 Fermi level. The range is the span of those atoms' line-ups. That span is between single sites of a thin, relaxed slab, and isn't the mean's error. In 173 test designs the innermost atoms alone moved the mean by at most about 0.25 eV.", "bulk_HSE06_and_r2SCAN_edges_seconds_on_16_CPUs": 3, "structure_relaxed_by_PET_MAD": {"cell_angstrom": [[2.966, 2.966, 0.0], [-17.799, 20.765, 0.0], [0.0, 0.0, 31.406]], "elements": ["O", "O", "O", "O", "O", "O", "O", "O", "O", "O", "O", "O", "O", "Mg", "Mg", "Mg", "Mg", "Mg", "Mg", "Mg", "Mg", "Mg", "Mg", "Mg", "Mg", "Mg", "O", "O", "O", "O", "O", "O", "O", "O", "O", "O", "O", "O", "O", "Mg", "Mg", "Mg", "Mg", "Mg", "Mg", "Mg", "Mg", "Mg", "Mg", "Mg", "Mg", "Mg", "O", "O", "O", "O", "O", "O", "O", "O", "O", "O", "O", "O", "O", "Mg", "Mg", "Mg", "Mg", "Mg", "Mg", "Mg", "Mg", "Mg", "Mg", "Mg", "Mg", "Mg", "O", "O", "O", "O", "O", "O", "O", "O", "O", "O", "O", "O", "O", "Mg", "Mg", "Mg", "Mg", "Mg", "Mg", "Mg", "Mg", "Mg", "Mg", "Mg", "Mg", "Mg", "Sr", "Sr", "Sr", "Sr", "Sr", "Sr", "Sr", "Sr", "Sr", "Sr", "Sr", "Sr", "Sr", "Sr", "Sr", "Sr", "Sr", "Sr", "Sr", "Sr", "Sr", "Sr", "Sr", "Sr", "Sr", "Sr", "Sr", "Sr"], "positions_angstrom": [[-13.349, 19.282, 5.5], [-16.316, 19.282, 5.5], [-10.383, 16.316, 5.5], [-13.349, 16.316, 5.5], [-7.416, 13.349, 5.5], [-10.383, 13.349, 5.5], [-4.45, 10.383, 5.5], [-7.416, 10.383, 5.5], [-1.483, 7.416, 5.5], [-4.45, 7.416, 5.5], [1.483, 1.483, 5.5], [1.483, 4.45, 5.5], [-1.483, 4.45, 5.5], [-14.832, 17.799, 5.54], [-14.832, 20.765, 5.54], [-11.866, 14.832, 5.54], [-11.866, 17.799, 5.54], [-8.899, 11.866, 5.54], [-8.899, 14.832, 5.54], [-5.933, 8.899, 5.54], [-5.933, 11.866, 5.54], [-2.966, 5.933, 5.54], [-2.966, 8.899, 5.54], [2.966, 2.966, 5.54], [0.0, 2.966, 5.54], [0.0, 5.933, 5.54], [-14.832, 17.799, 7.622], [-14.832, 20.765, 7.622], [-11.866, 14.832, 7.622], [-11.866, 17.799, 7.622], [-8.899, 11.866, 7.622], [-8.899, 14.832, 7.622], [-5.933, 8.899, 7.622], [-5.933, 11.866, 7.622], [-2.966, 5.933, 7.622], [-2.966, 8.899, 7.622], [0.0, 0.0, 7.622], [0.0, 2.966, 7.622], [0.0, 5.933, 7.622], [-13.349, 19.282, 7.622], [-16.316, 19.282, 7.622], [-10.383, 16.316, 7.622], [-13.349, 16.316, 7.622], [-7.416, 13.349, 7.622], [-10.383, 13.349, 7.622], [-4.45, 10.383, 7.622], [-7.416, 10.383, 7.622], [-1.483, 7.416, 7.622], [-4.45, 7.416, 7.622], [1.483, 1.483, 7.622], [1.483, 4.45, 7.622], [-1.483, 4.45, 7.622], [-13.353, 19.288, 9.741], [-16.314, 19.282, 9.756], [-10.376, 16.311, 9.729], [-13.348, 16.316, 9.722], [-7.421, 13.356, 9.746], [-10.378, 13.346, 9.749], [-4.446, 10.38, 9.724], [-7.417, 10.385, 9.722], [-1.487, 7.421, 9.754], [-4.443, 7.411, 9.752], [1.492, 1.476, 9.743], [1.485, 4.449, 9.722], [-1.486, 4.454, 9.728], [-14.835, 17.803, 9.718], [-14.832, 20.766, 9.724], [-11.86, 14.827, 9.706], [-11.868, 17.802, 9.703], [-8.9, 11.868, 9.722], [-8.893, 14.827, 9.719], [-5.925, 8.893, 9.706], [-5.939, 11.873, 9.704], [-2.971, 5.938, 9.727], [-2.962, 8.896, 9.727], [0.004, -0.003, 9.721], [0.006, 2.962, 9.704], [-0.007, 5.941, 9.708], [-14.819, 17.788, 11.853], [-14.826, 20.762, 11.951], [-11.868, 14.836, 11.832], [-11.857, 17.793, 11.839], [-8.888, 11.856, 11.876], [-8.906, 14.842, 11.919], [-5.938, 8.908, 11.829], [-5.928, 11.864, 11.83], [-2.952, 5.921, 11.914], [-2.979, 8.915, 11.898], [2.958, 2.978, 11.856], [-0.001, 2.971, 11.836], [0.009, 5.927, 11.836], [-13.333, 19.267, 11.851], [-16.313, 19.281, 11.857], [-10.386, 16.321, 11.798], [-13.342, 16.311, 11.787], [-7.407, 13.342, 11.878], [-10.382, 13.349, 11.852], [-4.458, 10.394, 11.784], [-7.408, 10.377, 11.785], [-1.482, 7.416, 11.883], [-4.455, 7.423, 11.886], [1.474, 1.494, 11.868], [1.482, 4.454, 11.783], [-1.472, 4.44, 11.793], [-11.789, 23.636, 15.336], [-10.526, 19.415, 15.578], [-27.026, 35.907, 15.385], [-17.308, 29.149, 15.375], [-16.002, 24.881, 15.547], [-22.813, 34.652, 15.515], [-21.474, 30.348, 15.421], [-14.226, 23.111, 18.886], [-10.012, 21.86, 18.93], [-26.527, 38.37, 18.898], [-19.742, 28.616, 18.876], [-15.516, 27.358, 18.917], [-25.265, 34.143, 18.907], [-21.015, 32.85, 18.894], [-13.812, 25.659, 22.404], [-12.54, 21.421, 22.404], [-11.269, 17.183, 22.404], [-19.321, 31.168, 22.404], [-18.05, 26.93, 22.404], [-24.83, 36.677, 22.404], [-23.559, 32.439, 22.404], [-11.975, 23.822, 25.906], [-10.704, 19.584, 25.906], [-27.232, 36.112, 25.906], [-17.484, 29.331, 25.906], [-16.213, 25.094, 25.906], [-22.994, 34.84, 25.906], [-21.722, 30.603, 25.906]]}, "structure_relaxed_by_DFT": {"cell_angstrom": [[2.966, 2.966, 0.0], [-17.799, 20.765, 0.0], [0.0, 0.0, 31.406]], "elements": ["O", "O", "O", "O", "O", "O", "O", "O", "O", "O", "O", "O", "O", "Mg", "Mg", "Mg", "Mg", "Mg", "Mg", "Mg", "Mg", "Mg", "Mg", "Mg", "Mg", "Mg", "O", "O", "O", "O", "O", "O", "O", "O", "O", "O", "O", "O", "O", "Mg", "Mg", "Mg", "Mg", "Mg", "Mg", "Mg", "Mg", "Mg", "Mg", "Mg", "Mg", "Mg", "O", "O", "O", "O", "O", "O", "O", "O", "O", "O", "O", "O", "O", "Mg", "Mg", "Mg", "Mg", "Mg", "Mg", "Mg", "Mg", "Mg", "Mg", "Mg", "Mg", "Mg", "O", "O", "O", "O", "O", "O", "O", "O", "O", "O", "O", "O", "O", "Mg", "Mg", "Mg", "Mg", "Mg", "Mg", "Mg", "Mg", "Mg", "Mg", "Mg", "Mg", "Mg", "Sr", "Sr", "Sr", "Sr", "Sr", "Sr", "Sr", "Sr", "Sr", "Sr", "Sr", "Sr", "Sr", "Sr", "Sr", "Sr", "Sr", "Sr", "Sr", "Sr", "Sr", "Sr", "Sr", "Sr", "Sr", "Sr", "Sr", "Sr"], "positions_angstrom": [[-13.349, 19.282, 5.5], [-16.316, 19.282, 5.5], [-10.383, 16.316, 5.5], [-13.349, 16.316, 5.5], [-7.416, 13.349, 5.5], [-10.383, 13.349, 5.5], [-4.45, 10.383, 5.5], [-7.416, 10.383, 5.5], [-1.483, 7.416, 5.5], [-4.45, 7.416, 5.5], [1.483, 1.483, 5.5], [1.483, 4.45, 5.5], [-1.483, 4.45, 5.5], [-14.832, 17.799, 5.54], [-14.832, 20.765, 5.54], [-11.866, 14.832, 5.54], [-11.866, 17.799, 5.54], [-8.899, 11.866, 5.54], [-8.899, 14.832, 5.54], [-5.933, 8.899, 5.54], [-5.933, 11.866, 5.54], [-2.966, 5.933, 5.54], [-2.966, 8.899, 5.54], [2.966, 2.966, 5.54], [0.0, 2.966, 5.54], [0.0, 5.933, 5.54], [-14.832, 17.799, 7.622], [-14.832, 20.765, 7.622], [-11.866, 14.832, 7.622], [-11.866, 17.799, 7.622], [-8.899, 11.866, 7.622], [-8.899, 14.832, 7.622], [-5.933, 8.899, 7.622], [-5.933, 11.866, 7.622], [-2.966, 5.933, 7.622], [-2.966, 8.899, 7.622], [0.0, 0.0, 7.622], [0.0, 2.966, 7.622], [0.0, 5.933, 7.622], [-13.349, 19.282, 7.622], [-16.316, 19.282, 7.622], [-10.383, 16.316, 7.622], [-13.349, 16.316, 7.622], [-7.416, 13.349, 7.622], [-10.383, 13.349, 7.622], [-4.45, 10.383, 7.622], [-7.416, 10.383, 7.622], [-1.483, 7.416, 7.622], [-4.45, 7.416, 7.622], [1.483, 1.483, 7.622], [1.483, 4.45, 7.622], [-1.483, 4.45, 7.622], [-13.359, 19.291, 9.726], [-16.316, 19.282, 9.746], [-10.375, 16.308, 9.715], [-13.349, 16.315, 9.699], [-7.424, 13.357, 9.732], [-10.38, 13.346, 9.739], [-4.447, 10.38, 9.708], [-7.416, 10.383, 9.704], [-1.488, 7.421, 9.74], [-4.443, 7.409, 9.736], [1.494, 1.472, 9.73], [1.484, 4.449, 9.701], [-1.488, 4.454, 9.712], [-14.836, 17.802, 9.728], [-14.832, 20.765, 9.737], [-11.86, 14.826, 9.719], [-11.867, 17.8, 9.71], [-8.901, 11.868, 9.734], [-8.896, 14.829, 9.735], [-5.928, 8.894, 9.714], [-5.939, 11.872, 9.713], [-2.968, 5.934, 9.736], [-2.965, 8.898, 9.735], [0.003, -0.003, 9.731], [0.004, 2.962, 9.711], [-0.006, 5.939, 9.717], [-14.822, 17.788, 11.82], [-14.827, 20.76, 11.971], [-11.871, 14.837, 11.812], [-11.862, 17.795, 11.801], [-8.885, 11.852, 11.845], [-8.909, 14.842, 11.925], [-5.936, 8.902, 11.811], [-5.929, 11.862, 11.811], [-2.953, 5.919, 11.901], [-2.981, 8.914, 11.875], [2.956, 2.977, 11.83], [-0.002, 2.968, 11.803], [0.005, 5.928, 11.814], [-13.326, 19.259, 11.834], [-16.316, 19.281, 11.846], [-10.396, 16.328, 11.8], [-13.343, 16.31, 11.759], [-7.406, 13.338, 11.858], [-10.383, 13.348, 11.843], [-4.464, 10.398, 11.778], [-7.406, 10.372, 11.768], [-1.481, 7.413, 11.852], [-4.456, 7.423, 11.846], [1.466, 1.5, 11.848], [1.477, 4.456, 11.761], [-1.466, 4.433, 11.79], [-11.769, 23.617, 15.19], [-10.517, 19.401, 15.569], [-27.005, 35.888, 15.316], [-17.299, 29.146, 15.347], [-15.982, 24.861, 15.529], [-22.816, 34.662, 15.488], [-21.466, 30.345, 15.413], [-14.241, 23.124, 18.798], [-10.048, 21.895, 18.871], [-26.548, 38.394, 18.834], [-19.766, 28.645, 18.824], [-15.543, 27.389, 18.868], [-25.297, 34.175, 18.855], [-21.042, 32.886, 18.843], [-13.81, 25.655, 22.328], [-12.538, 21.417, 22.328], [-11.267, 17.179, 22.328], [-19.319, 31.164, 22.328], [-18.047, 26.926, 22.328], [-24.828, 36.673, 22.328], [-23.556, 32.435, 22.328], [-11.973, 23.819, 25.83], [-10.702, 19.581, 25.83], [-27.229, 36.108, 25.83], [-17.482, 29.328, 25.83], [-16.211, 25.09, 25.83], [-22.992, 34.837, 25.83], [-21.72, 30.599, 25.83]]}, "notes_on_the_results": {"warnings": ["By PET-MAD's energies of known phases, these two would react, by 0.06 eV an atom. This is their contact before any new phase has grown."]}, "run_times": ["search of a film's placings with PET-MAD (132 atoms): 138 s on 16 vCPUs (AMD EPYC).", "r²SCAN+rVV10 relaxation of a slab, 5 runs (28 to 132 atoms): 55 to 369 s each on 16 vCPUs (Intel Xeon).", "r²SCAN+rVV10 levels of a slab (132 atoms): 60 s on 16 vCPUs (AMD EPYC)."]}